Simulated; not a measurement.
{"material": "amorphous Ta₂O₅ on monolayer MoTe₂", "family": "amorphous insulators on monolayer channels", "design": {"channel": "MoTe2", "host": "Ta", "guest": null, "share": 0.1, "nitrogen": 0}, "what": "one periodic stack of amorphous Ta₂O₅ and monolayer MoTe₂, with two interfaces", "formula": "Mo12Ta38H8O99Te24", "method": "A stack is periodic, with one perfect trigonal prismatic sheet of 12 formula units between the two faces of a film of the insulator. The film was melted and quenched alone by the learned potential PET-MAD, with every mass set to 25 u, and four hydrogens on each face, which extra anions balance (two H₂O in an oxide). Restraints kept it within 21 Å, the anions apart, and each hydrogen on an anion near its face. That potential, with D3's dispersion, laid the sheet on the film and set the stack's height. Then r²SCAN+rVV10 relaxed its atoms for up to about eight steps at Γ, and r²SCAN at one other k-point lined up the sheet and the film's middle by the potentials at their atoms. The insulator's edges are medians over 6 cells of the glass alone, which PET-MAD quenched and r²SCAN relaxed. They are from PBE0 with 1/ε∞ of exact exchange, in one snapshot of PET-MAD's zero-point and 300 K vibrations. The sheet is cut from the 2H crystal, as r²SCAN+rVV10 relaxes that. Its edges are the free sheet's in HSE06, each moved as spin–orbit coupling moves r²SCAN's. The code is our DFT code, but for the crystal, the spin–orbit shifts and the glass's ε∞, which are VASP's.", "check_against_measurements": {"summary": "This method failed its check, against 20 barriers for holes by photoemission on MoS₂ and WS₂ of one or more layers. A change of insulator was 1.31 eV off (root mean square), where 0.5 was allowed and predicting no change gives 1.28. The values were 1.0 eV off, and the worst, one each of TiO₂ and ZnO, 2.5 eV. Three changes of channel on silica were 0.95 eV off, against 0.57. Six conduction edges by internal photoemission were from 0.4 eV too low to 1.4 eV too high. These figures are from before hydrogen was tethered to the anions in the melt. The channel's gap, which the barrier for electrons subtracts, is unchecked, as are the density, the permittivity and the bonds.", "properties": {}}, "caveats": ["The barriers rest on the dipoles of the film's faces, which the potential and the assumed amount of hydrogen set, and the standard errors leave that out. The potential feels no long-range field, and nothing keeps a film unpolarised. So a stack's barriers are for the film's middle, between faces whose own can differ by 2 eV. An insulator that is grown on a sheet may meet it quite differently, and its screening of the sheet's gap isn't included.", "A stack has a gap if r²SCAN gives it over 0.3 eV at its one k-point. The others are averaged in, and the mean is unsound if they are the majority.", "By our own rule, a cell is partly crystallised if its cations' strongest Bragg peak is over half a perfect crystal's. Glassy ones have 0.15 to 0.4 of it, and some lie between.", "The hybrid's gaps of these glasses can miss those of real films by about 2 eV either way. Silica's is 9.9 eV against a measured 8.9 (Afanas'ev and Stesmans, 2000).", "The quick quench leaves defects in some films, such as molecules of water, or silicon with under four anions."], "this_stack": {"electron_barrier_ev": 0.112, "hole_barrier_ev": 4.194, "r2scan_gap_at_one_k_point_ev": 0.808}, "mean_of_all_stacks": {"electron_barrier_ev": 0.472, "hole_barrier_ev": 3.834, "percent_with_a_gap": 100.0}, "partly_crystallised": false, "strongest_bragg_peak_of_the_cations": 0.303, "closest_pair_across_without_hydrogen": {"atoms": "Te–O", "angstrom": 2.88}, "hydrogens_on_no_anion": 0, "quench_ps": 14.1, "structure_from_learned_potential": {"lattice_angstrom": [[12.271, 0.0, 0.0], [-6.135, 10.627, 0.0], [0.0, 0.0, 27.075]], "sites_fractional": [["Mo", 0.1831, 0.6883, 0.0697], ["Te", 0.8492, 0.3548, 0.0035], ["Te", 0.8498, 0.3563, 0.1362], ["Mo", 0.3491, 0.0218, 0.0691], ["Te", 0.0173, 0.6878, 0.0037], ["Te", 0.016, 0.6882, 0.1359], ["Mo", 0.182, 0.1878, 0.0692], ["Te", 0.8509, 0.8543, 0.0027], ["Te", 0.8475, 0.8538, 0.135], ["Mo", 0.3483, 0.5208, 0.0694], ["Te", 0.0155, 0.1882, 0.0028], ["Te", 0.0147, 0.1864, 0.1356], ["Mo", 0.5152, 0.8569, 0.0681], ["Te", 0.1816, 0.5208, 0.0032], ["Te", 0.1831, 0.5217, 0.1361], ["Mo", 0.5162, 0.355, 0.0693], ["Te", 0.1817, 0.0207, 0.0028], ["Te", 0.1826, 0.0215, 0.1356], ["Mo", 0.6825, 0.6882, 0.0681], ["Te", 0.349, 0.3545, 0.0031], ["Te", 0.349, 0.354, 0.1353], ["Mo", 0.8483, 0.0212, 0.0689], ["Te", 0.5136, 0.6869, 0.0027], ["Te", 0.5171, 0.6921, 0.1336], ["Mo", 0.6825, 0.1901, 0.0705], ["Te", 0.3471, 0.8543, 0.0023], ["Te", 0.3496, 0.8557, 0.1353], ["Mo", 0.8489, 0.522, 0.0695], ["Te", 0.517, 0.1887, 0.003], ["Te", 0.5145, 0.188, 0.1363], ["Mo", 0.0161, 0.8545, 0.0696], ["Te", 0.6831, 0.5209, 0.0021], ["Te", 0.6816, 0.5228, 0.1352], ["Mo", 0.0157, 0.3545, 0.0698], ["Te", 0.6828, 0.0264, 0.0036], ["Te", 0.6809, 0.0202, 0.1355], ["O", 0.2506, 0.2239, 0.3216], ["O", 0.956, 0.0279, 0.6674], ["O", 0.4523, 0.6856, 0.4444], ["Ta", 0.7819, 0.6121, 0.8589], ["Ta", 0.2342, 0.3859, 0.4567], ["O", 0.6299, 0.7139, 0.4985], ["O", 0.618, 0.5776, 0.689], ["O", 0.9574, 0.3621, 0.5573], ["O", 0.8614, 0.0649, 0.4687], ["Ta", 0.8238, 0.3448, 0.8245], ["O", 0.4784, 0.2506, 0.3747], ["O", 0.1121, 0.2806, 0.842], ["O", 0.4756, 0.599, 0.6198], ["Ta", 0.9133, 0.0442, 0.4087], ["Ta", 0.9254, 0.7623, 0.4162], ["O", 0.9571, 0.7834, 0.489], ["Ta", 0.5839, 0.1035, 0.4806], ["O", 0.661, 0.0269, 0.7487], ["O", 0.3774, 0.6147, 0.313], ["Ta", 0.5802, 0.9415, 0.2906], ["Ta", 0.3193, 0.2596, 0.6241], ["O", 0.7373, 0.0352, 0.6479], ["O", 0.6883, 0.8758, 0.9252], ["O", 0.6446, 0.2831, 0.4559], ["Ta", 0.7616, 0.395, 0.6971], ["O", 0.8996, 0.3237, 0.4598], ["O", 0.6283, 0.808, 0.2889], ["O", 0.6836, 0.2177, 0.6877], ["O", 0.749, 0.7137, 0.418], ["O", 0.2013, 0.1403, 0.6691], ["O", 0.5864, 0.9492, 0.8528], ["O", 0.9247, 0.4371, 0.665], ["Ta", 0.5709, 0.7265, 0.6854], ["O", 0.4712, 0.7046, 0.84], ["O", 0.7667, 0.9276, 0.8217], ["Ta", 0.3719, 0.3155, 0.3716], ["O", 0.889, 0.6752, 0.9075], ["O", 0.2086, 0.5222, 0.642], ["O", 0.7097, 0.1357, 0.4088], ["Ta", 0.9097, 0.2144, 0.518], ["O", 0.703, 0.654, 0.2911], ["O", 0.9253, 0.8821, 0.5866], ["O", 0.7897, 0.9332, 0.365], ["O", 0.8286, 0.4807, 0.5287], ["Ta", 0.3692, 0.6577, 0.7842], ["O", 0.4306, 0.3721, 0.6723], ["Ta", 0.3923, 0.6975, 0.3751], ["O", 0.4911, 0.8585, 0.3542], ["O", 0.6109, 0.4999, 0.4726], ["O", 0.5164, 0.84, 0.6809], ["Ta", 0.597, 0.0376, 0.6813], ["O", 0.6827, 0.6201, 0.577], ["Ta", 0.0892, 0.4997, 0.6884], ["O", 0.4187, 0.4573, 0.4207], ["O", 0.1777, 0.9344, 0.5555], ["O", 0.9934, 0.9516, 0.4198], ["O", 0.596, 0.3582, 0.7344], ["Ta", 0.1698, 0.3196, 0.7817], ["O", 0.346, 0.3594, 0.7735], ["Ta", 0.838, 0.9827, 0.6139], ["O", 0.48, 0.0615, 0.422], ["O", 0.5064, 0.0261, 0.6207], ["O", 0.0176, 0.6709, 0.5773], ["O", 0.6665, 0.6688, 0.8746], ["O", 0.9621, 0.2033, 0.3778], ["O", 0.6998, 0.7973, 0.6352], ["O", 0.0811, 0.2808, 0.488], ["O", 0.1863, 0.5651, 0.5522], ["O", 0.9948, 0.4673, 0.3775], ["O", 0.6816, 0.1864, 0.8374], ["O", 0.438, 0.6953, 0.55], ["O", 0.5398, 0.926, 0.4826], ["O", 0.3462, 0.1314, 0.6003], ["Ta", 0.5881, 0.4901, 0.6213], ["O", 0.9268, 0.1228, 0.5714], ["Ta", 0.3003, 0.5213, 0.5801], ["O", 0.434, 0.9916, 0.7145], ["O", 0.8238, 0.5805, 0.7102], ["O", 0.6903, 0.7838, 0.735], ["O", 0.2084, 0.4996, 0.422], ["O", 0.8705, 0.709, 0.8035], ["Ta", 0.7334, 0.4551, 0.472], ["O", 0.232, 0.6752, 0.3547], ["Ta", 0.0723, 0.0205, 0.7116], ["O", 0.4698, 0.0864, 0.5281], ["O", 0.9346, 0.8479, 0.7221], ["O", 0.1781, 0.9388, 0.7263], ["O", 0.0937, 0.3797, 0.7305], ["O", 0.2843, 0.741, 0.4432], ["Ta", 0.793, 0.6968, 0.7411], ["Ta", 0.577, 0.6235, 0.4379], ["O", 0.9141, 0.7961, 0.3458], ["O", 0.0525, 0.5794, 0.477], ["Ta", 0.7364, 0.071, 0.8096], ["O", 0.2349, 0.508, 0.8008], ["O", 0.6309, 0.5651, 0.783], ["O", 0.9686, 0.4135, 0.8652], ["O", 0.7521, 0.0588, 0.2659], ["O", 0.8554, 0.1248, 0.8844], ["Ta", 0.8748, 0.2947, 0.394], ["O", 0.8802, 0.225, 0.796], ["O", 0.2669, 0.8721, 0.6418], ["Ta", 0.3961, 0.7793, 0.4959], ["O", 0.1447, 0.664, 0.7072], ["Ta", 0.5897, 0.1758, 0.3732], ["O", 0.8423, 0.4073, 0.7602], ["Ta", 0.7962, 0.824, 0.3128], ["O", 0.4662, 0.3722, 0.5799], ["Ta", 0.358, 0.9851, 0.5843], ["Ta", 0.0101, 0.5321, 0.5406], ["O", 0.3233, 0.4632, 0.5162], ["Ta", 0.1175, 0.6182, 0.4072], ["O", 0.8916, 0.9382, 0.2633], ["O", 0.3271, 0.7763, 0.7652], ["Ta", 0.5101, 0.4438, 0.7416], ["Ta", 0.0128, 0.817, 0.554], ["O", 0.5645, 0.0864, 0.3156], ["O", 0.5521, 0.6681, 0.3699], ["O", 0.4798, 0.8961, 0.2402], ["Ta", 0.6439, 0.8108, 0.8653], ["O", 0.7102, 0.9048, 0.5592], ["O", 0.7517, 0.3218, 0.3588], ["O", 0.0634, 0.7369, 0.401], ["O", 0.6873, 0.4209, 0.6367], ["O", 0.0943, 0.1398, 0.7585], ["O", 0.3308, 0.8421, 0.543], ["O", 0.4697, 0.4429, 0.3245], ["O", 0.7553, 0.4449, 0.8515], ["O", 0.4352, 0.6028, 0.732], ["O", 0.7338, 0.1546, 0.519], ["Ta", 0.5254, 0.6046, 0.2975], ["O", 0.2297, 0.251, 0.4174], ["Ta", 0.2691, 0.8587, 0.7104], ["O", 0.4689, 0.5516, 0.2313], ["O", 0.8402, 0.5678, 0.4265], ["O", 0.2381, 0.3455, 0.5995], ["Ta", 0.6134, 0.7329, 0.5655], ["H", 0.8603, 0.995, 0.2539], ["H", 0.3876, 0.5368, 0.2209], ["H", 0.7773, 0.144, 0.2574], ["H", 0.2695, 0.2385, 0.287], ["H", 0.944, 0.1638, 0.875], ["H", 0.8335, 0.0508, 0.9043], ["H", 0.553, 0.9832, 0.8765], ["H", 0.0302, 0.386, 0.8623]]}, "structure_after_r2scan": {"lattice_angstrom": [[12.271, 0.0, 0.0], [-6.135, 10.627, 0.0], [0.0, 0.0, 27.075]], "sites_fractional": [["Mo", 0.2063, 0.7072, 0.0678], ["Te", 0.8712, 0.375, 0.0004], ["Te", 0.8718, 0.3763, 0.1341], ["Mo", 0.3704, 0.0404, 0.0664], ["Te", 0.0412, 0.7073, 0.0013], ["Te", 0.0383, 0.7075, 0.1336], ["Mo", 0.2027, 0.205, 0.0661], ["Te", 0.8735, 0.8745, 0.9998], ["Te", 0.8698, 0.8732, 0.1324], ["Mo", 0.369, 0.5387, 0.0674], ["Te", 0.0367, 0.2077, 0.0003], ["Te", 0.0362, 0.2055, 0.1328], ["Mo", 0.5365, 0.8757, 0.0662], ["Te", 0.2039, 0.5402, 0.0008], ["Te", 0.2043, 0.5398, 0.1343], ["Mo", 0.5375, 0.3739, 0.0663], ["Te", 0.2035, 0.0391, 0.9997], ["Te", 0.2042, 0.0401, 0.1331], ["Mo", 0.7048, 0.7077, 0.0653], ["Te", 0.3699, 0.3734, 0.0002], ["Te", 0.3689, 0.3697, 0.1321], ["Mo", 0.8697, 0.0399, 0.0662], ["Te", 0.5334, 0.7047, 0.0007], ["Te", 0.5396, 0.7105, 0.1318], ["Mo", 0.705, 0.2113, 0.0679], ["Te", 0.3698, 0.8733, 0.9999], ["Te", 0.3716, 0.8756, 0.1335], ["Mo", 0.8716, 0.5412, 0.0668], ["Te", 0.5382, 0.2076, 0.0003], ["Te", 0.5361, 0.2078, 0.1335], ["Mo", 0.0384, 0.8738, 0.0669], ["Te", 0.7048, 0.5397, 0.9996], ["Te", 0.7038, 0.5418, 0.1325], ["Mo", 0.037, 0.3744, 0.0672], ["Te", 0.7032, 0.0461, 0.0016], ["Te", 0.7037, 0.0415, 0.1326], ["O", 0.245, 0.1618, 0.3269], ["O", 0.9507, 0.0268, 0.6689], ["O", 0.4381, 0.6676, 0.4521], ["Ta", 0.7908, 0.6177, 0.863], ["Ta", 0.2355, 0.3869, 0.4553], ["O", 0.6333, 0.7111, 0.4973], ["O", 0.6137, 0.577, 0.6885], ["O", 0.9765, 0.3754, 0.5578], ["O", 0.8674, 0.0705, 0.4735], ["Ta", 0.8301, 0.3495, 0.8259], ["O", 0.4793, 0.2515, 0.3783], ["O", 0.1142, 0.2837, 0.8417], ["O", 0.4733, 0.5935, 0.6195], ["Ta", 0.8915, 0.0332, 0.4108], ["Ta", 0.9137, 0.7545, 0.4156], ["O", 0.9518, 0.7828, 0.4886], ["Ta", 0.5839, 0.0881, 0.4832], ["O", 0.6671, 0.0321, 0.7472], ["O", 0.3483, 0.5932, 0.321], ["Ta", 0.5538, 0.9217, 0.2965], ["Ta", 0.3167, 0.26, 0.6243], ["O", 0.734, 0.0357, 0.6459], ["O", 0.6977, 0.8881, 0.9219], ["O", 0.6428, 0.2761, 0.4583], ["Ta", 0.7585, 0.396, 0.6985], ["O", 0.8981, 0.3249, 0.4611], ["O", 0.5923, 0.7797, 0.2946], ["O", 0.6795, 0.2189, 0.6875], ["O", 0.7315, 0.6948, 0.4125], ["O", 0.1941, 0.1369, 0.667], ["O", 0.5908, 0.9528, 0.8495], ["O", 0.9196, 0.4384, 0.6651], ["Ta", 0.5685, 0.7265, 0.685], ["O", 0.4735, 0.7064, 0.8375], ["O", 0.7699, 0.9283, 0.8187], ["Ta", 0.3523, 0.2907, 0.3701], ["O", 0.9114, 0.6945, 0.9049], ["O", 0.1951, 0.526, 0.6308], ["O", 0.7059, 0.1282, 0.4146], ["Ta", 0.9135, 0.2194, 0.5196], ["O", 0.6613, 0.62, 0.3042], ["O", 0.926, 0.8824, 0.5883], ["O", 0.753, 0.913, 0.3755], ["O", 0.838, 0.4832, 0.5289], ["Ta", 0.3664, 0.6601, 0.7841], ["O", 0.4271, 0.3708, 0.6726], ["Ta", 0.3755, 0.684, 0.3828], ["O", 0.4787, 0.845, 0.363], ["O", 0.6156, 0.497, 0.4763], ["O", 0.5152, 0.8413, 0.682], ["Ta", 0.5968, 0.039, 0.6822], ["O", 0.6838, 0.6207, 0.5779], ["Ta", 0.0873, 0.5004, 0.6835], ["O", 0.4138, 0.4369, 0.4256], ["O", 0.1768, 0.9428, 0.5546], ["O", 0.9743, 0.9429, 0.4185], ["O", 0.5938, 0.3599, 0.735], ["Ta", 0.1686, 0.3245, 0.7813], ["O", 0.3426, 0.3616, 0.7732], ["Ta", 0.8385, 0.9857, 0.6144], ["O", 0.4747, 0.0531, 0.4268], ["O", 0.5043, 0.0218, 0.621], ["O", 0.0266, 0.6784, 0.5761], ["O", 0.6748, 0.6754, 0.8747], ["O", 0.9464, 0.1895, 0.377], ["O", 0.6968, 0.8006, 0.6341], ["O", 0.0854, 0.2891, 0.4897], ["O", 0.2131, 0.589, 0.5394], ["O", 0.9869, 0.4604, 0.3769], ["O", 0.6909, 0.1899, 0.8372], ["O", 0.4469, 0.7036, 0.5533], ["O", 0.5251, 0.9104, 0.4885], ["O", 0.3488, 0.1324, 0.6028], ["Ta", 0.5856, 0.4893, 0.6213], ["O", 0.9313, 0.1308, 0.5741], ["Ta", 0.3064, 0.5242, 0.5778], ["O", 0.4333, 0.9945, 0.714], ["O", 0.8214, 0.5823, 0.7099], ["O", 0.6887, 0.7849, 0.7337], ["O", 0.209, 0.498, 0.4188], ["O", 0.8679, 0.7049, 0.8037], ["Ta", 0.7342, 0.4476, 0.4733], ["O", 0.2222, 0.676, 0.3546], ["Ta", 0.0703, 0.0218, 0.7124], ["O", 0.4726, 0.0849, 0.5298], ["O", 0.9327, 0.8502, 0.7237], ["O", 0.177, 0.94, 0.7264], ["O", 0.1022, 0.3868, 0.7252], ["O", 0.2785, 0.7318, 0.441], ["Ta", 0.7916, 0.6971, 0.7425], ["Ta", 0.5626, 0.6064, 0.4403], ["O", 0.8984, 0.7808, 0.3466], ["O", 0.0528, 0.583, 0.4751], ["Ta", 0.7461, 0.0752, 0.8087], ["O", 0.2313, 0.5094, 0.8001], ["O", 0.6266, 0.5688, 0.7818], ["O", 0.9798, 0.4184, 0.8629], ["O", 0.7205, 0.0274, 0.2671], ["O", 0.8623, 0.128, 0.8808], ["Ta", 0.8686, 0.2881, 0.3953], ["O", 0.8877, 0.23, 0.7936], ["O", 0.2666, 0.8719, 0.6419], ["Ta", 0.3721, 0.7607, 0.5002], ["O", 0.148, 0.6628, 0.7047], ["Ta", 0.5801, 0.1687, 0.3779], ["O", 0.8388, 0.4075, 0.7607], ["Ta", 0.753, 0.7869, 0.3277], ["O", 0.4646, 0.3693, 0.5802], ["Ta", 0.3584, 0.9878, 0.585], ["Ta", 0.0182, 0.5403, 0.5392], ["O", 0.3302, 0.4623, 0.5165], ["Ta", 0.1051, 0.6164, 0.4041], ["O", 0.8422, 0.8996, 0.2772], ["O", 0.3251, 0.7803, 0.7654], ["Ta", 0.5067, 0.4449, 0.7416], ["Ta", 0.0138, 0.8214, 0.5533], ["O", 0.5463, 0.0711, 0.3227], ["O", 0.5267, 0.6485, 0.3749], ["O", 0.4406, 0.8722, 0.2513], ["Ta", 0.6483, 0.8152, 0.8641], ["O", 0.7235, 0.9074, 0.5558], ["O", 0.744, 0.3091, 0.3607], ["O", 0.0562, 0.7388, 0.3997], ["O", 0.6852, 0.4213, 0.6371], ["O", 0.0941, 0.1437, 0.7579], ["O", 0.3177, 0.8424, 0.5423], ["O", 0.4196, 0.4164, 0.3235], ["O", 0.7654, 0.4499, 0.8542], ["O", 0.4308, 0.6052, 0.7309], ["O", 0.7376, 0.1576, 0.5223], ["Ta", 0.4885, 0.5868, 0.2968], ["O", 0.2102, 0.248, 0.414], ["Ta", 0.2686, 0.8603, 0.7107], ["O", 0.4446, 0.5442, 0.2308], ["O", 0.8366, 0.5604, 0.4263], ["O", 0.2391, 0.3492, 0.6], ["Ta", 0.6203, 0.7371, 0.5637], ["H", 0.8067, 0.951, 0.2646], ["H", 0.3652, 0.5083, 0.2135], ["H", 0.7284, 0.0708, 0.2363], ["H", 0.2393, 0.1454, 0.292], ["H", 0.9526, 0.1681, 0.8744], ["H", 0.8368, 0.0597, 0.9045], ["H", 0.5567, 0.9857, 0.8734], ["H", 0.0369, 0.3849, 0.8633]]}, "definitions": "The barrier for holes is the channel's valence edge less the insulator's, and that for electrons is the insulator's conduction edge less the channel's. By our own rule, the glass's valence edge passes over one filled level for every 20 anions, which in oxides usually puts it 0.2 to 0.7 eV under the highest, and with nitrogen can put it further. Its conduction edge passes over up to as many empty levels that are spread over fewer than ten atoms.", "run_times": ["r²SCAN and HSE06 on the channel in our DFT code, 2 runs (3 to 12 atoms): 17 to 235 s each on 16 vCPUs (AMD EPYC, Intel Xeon).", "melt, quench and vibrations of the glass with PET-MAD, 6 runs (98 atoms): 900 to 1,981 s each on 4 vCPUs (AMD EPYC, Intel Xeon).", "r²SCAN relaxation of the glass in our DFT code, 6 runs (98 atoms): 135 to 507 s each on 16 vCPUs (AMD EPYC, Intel Xeon).", "levels of the glass in our DFT code, once with HSE06 and twice with dielectric-dependent PBE0, 6 runs (98 atoms): 205 to 414 s each on 16 vCPUs (AMD EPYC).", "melt and quench of the film with PET-MAD, 16 runs (145 atoms): 1,955 to 2,826 s each on 4 vCPUs (AMD EPYC).", "relaxation of the sheet on the film with PET-MAD and D3, 16 runs (181 atoms): 426 to 715 s each on 4 vCPUs (AMD EPYC).", "r²SCAN+rVV10 relaxation of the stack in our DFT code, 16 runs (181 atoms): 100 to 354 s each on 16 vCPUs (AMD EPYC, Intel Xeon)."]}